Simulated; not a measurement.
{"formula": "CsCaErCl6", "space_group": "P312", "property": "relaxed structure and formation energy", "method": {"name": "r²SCAN+rVV10", "program": "our DFT code"}, "notes": ["A learned potential took the relaxation's first steps, and DFT finished it. No distortion of lower symmetry was looked for, except any that an order of spins or orbitals brings, so the crystal may be unstable against one.", "The hull is built from a list of measured and predicted phases of these elements, in the same method. Most of those were relaxed by a learned potential and then loosely by DFT, which in a few left the potential's cell as it was.", "The formation energy is relative to bcc Cs, fcc Ca, hcp Er (taken without spin, though weak 5d moments would lower that metal by about 20 meV per atom in r²SCAN with 4f frozen) and Cl₂ molecules.", "Our list of phases has no other structure of this formula, so none was compared.", "Er is calculated as trivalent, with its 4f electrons held in the core, so their moment and levels are left out. Its PAW file is pslibrary's, regenerated with an added f projector that was set by agreement with VASP.", "Holding 4f in the core leaves false steps in formation energy from one lanthanide to the next. The energy above the hull mostly cancels these steps. A frozen 4f shell overstates the lanthanides' contraction. In our r²SCAN tests against measured cells, insulators' volumes were typically 2% too large with Pr or Nd and 1 to 2% too small with Dy to Tm, against 0.5% too large with Y, La or Lu.", "The gap in r²SCAN+rVV10 is usually too narrow, but the 4f levels that are left out, above all Pr's and Tb's, can really lie inside a wide gap, and make the real one narrower still."], "structure": {"cell": {"a": 7.006, "c": 7.39}, "sites": [["Cs", "1a", 0, 0, 0], ["Ca", "1d", "1/3", "2/3", 0.5], ["Er", "1f", "2/3", "1/3", 0.5], ["Cl", "6l", 0.3851, 0.0121, 0.7055]], "relaxed_in": "r²SCAN+rVV10", "before_relaxation": {"source": "a calculated one from the Alexandria database", "space_group": "P312", "cell": {"a": 7.116, "c": 7.653}, "sites": [["Cs", "1a", 0, 0, 0], ["Ca", "1d", "1/3", "2/3", 0.5], ["Er", "1f", "2/3", "1/3", 0.5], ["Cl", "6l", 0.3862, 0.0131, 0.699]]}}, "values": {"formation_energy_eV_per_atom": -2.677, "energy_above_hull_meV_per_atom": 34, "band_gap_eV": 6.2, "gap_is_direct": false, "least_direct_gap_eV": 6.24, "density_g_per_cm3": 2.92, "volume_Å3_per_atom": 34.9, "magnetic_order_without_4f_moments": "none", "dimensions_of_bonding": 3, "is_polar": false, "nearest_neighbours_Å": {"Er–Cl": 2.61, "Ca–Cl": 2.72, "Cs–Cl": 3.43}, "neighbours": {"Cs": "6 Cl at 3.43 Å [CsCl₆ octahedron, angles 84 to 98°]", "Ca": "6 Cl at 2.72 Å [CaCl₆ octahedron, angles 79 to 98°]", "Er": "6 Cl at 2.61 Å [ErCl₆ octahedron, angles 83 to 98°]", "Cl": "1 Er at 2.61 Å, 1 Ca at 2.72 Å and 1 Cs at 3.43 Å"}, "lowest_mixture_of_other_formulas": [{"formula": "CsEr2Cl7", "space_group": "Pnma", "share_of_atoms": 0.556, "formation_energy_eV_per_atom": -2.691, "structure_is_from": "the Materials Project"}, {"formula": "CsCaCl3", "space_group": "I4/mcm", "share_of_atoms": 0.278, "formation_energy_eV_per_atom": -2.691, "structure_is_from": "the Materials Project"}, {"formula": "CaCl2", "space_group": "Pbca", "share_of_atoms": 0.167, "formation_energy_eV_per_atom": -2.808, "structure_is_by_analogy": true}], "energy_above_that_mixture_meV_per_atom": 34}, "notes_on_the_results": {"notes": ["Through its 6 Cl, Ca shares edges with 3 Er. Through its 6 Cl, Er shares edges with 3 Ca. That count leaves out Cs.", "The CaCl₂ in the mixture lies 10 meV per atom below a measured form, which is in space group Pnnm (COD 1011280).", "No moments survive from a start with parallel spins.", "The band gap is indirect, from L to H. At their nearest, the two edges' k-points lie 0.30 Å⁻¹ apart. The least direct gap lies at M."], "on_the_method": {"known_error": "On compounds with a large volume per atom in our tests, it missed measured formation enthalpies by 0.06 eV per atom and volumes by 1.7% on average. Its competing phases and elements may have used any of our builds. Put on one zero, their energies agreed within 0.13 meV per atom in nine of ten, but about one magnetic run in fifty ended in another state."}}, "run_times": {"relaxation_and_ground_state": ["The learned potential PET-OMat, first guess at the structure, which DFT may not use (9 atoms): 8 s on 4 vCPUs (Intel Xeon).", "Our DFT code, r²SCAN+rVV10 single point, 2 runs (9 atoms): 17 s (48 k-points, spin-polarised) and 18 s (150 k-points) on 4 vCPUs (Intel Xeon).", "Our DFT code, r²SCAN+rVV10 relaxation (9 atoms, 48 k-points, 8 steps): 30 s on 4 vCPUs (Intel Xeon).", "Our DFT code, r²SCAN+rVV10 single point with band energies, 3 runs (9 atoms, 48 k-points): from 16 s (bands at 15 k-points) to 22 s (bands at 35 k-points) on 4 vCPUs (Intel Xeon), summing to 58 s.", "Together these used 8.7 vCPU-minutes."]}}